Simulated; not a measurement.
{"series": "Core levels after adsorption of the compounds MMe3 on α-quartz SiO₂(10-10) with 7.6 vicinal silanols per nm²", "what_changes": "the central atom M", "about": "These values are gathered from the members' own records, and the series may have further members that aren't given here. A pair of members is compared in the methods that have both. The methods disagree on it if two put it in opposite orders, each by more than any stated margin, and it's otherwise too close to tell if one is within that margin. Signs are counted likewise. A percentage is null where the mean size is within the margin. Agreement between methods doesn't show that they're right.", "quantities": [{"quantity": "shift of the named atom's line from the free molecule's, in eV", "methods_and_checks": ["Plane-wave PAW DFT in VASP 6.6.1, as the difference of total energies with and without a core hole, corrected on a surface for the hole's periodic images. Each functional takes the same structure, which r²SCAN+rVV10 in our DFT code relaxed, mostly from a learned potential's proposal. Each element's binding energies are tied to one measured line, so the functionals' agreement on their size shows little, and it's their changes between members that test them. The runs have a frozen core, and on our test molecules r²SCAN's 2p shifts of Al, Si, P and S were on average 6 to 7% larger than all-electron PySCF's, by up to 0.6 eV, and some metals' were off by as large a share or more. A small shift whose initial- and final-state parts nearly cancel can be off by a larger one. A member with unlike atoms of an element gives the sort that its note names. Unless the quantity names an element, that atom can be of another element from one member to the next, as the one that binds comes first. Outside metals each face has its own zero, its vacuum level, so a change of binding energy between faces includes that of their potentials, and spectra wouldn't show it as it stands. Members can differ in their site and coverage, and their own records have the known errors."], "members": [{"member": "AlMe3", "note": "2p3/2 of Al in AlMe3, bonded to 3 C, and to O of the surface; counted from free AlMe3's Al bonded to 3 C; its sort is unchecked against measurements", "r²SCAN": -1.35, "HSE06": -1.37, "PBEsol": -1.42}, {"member": "GaMe3", "note": "2p3/2 of Ga in GaMe3, bonded to 3 C, and to O of the surface; counted from free GaMe3's Ga bonded to 3 C; its sort is unchecked against measurements", "r²SCAN": -1.12, "HSE06": -1.13, "PBEsol": -1.17}, {"member": "InMe3", "note": "3d5/2 of In in InMe3, bonded to 3 C, and to O of the surface; counted from free InMe3's In bonded to 3 C; its sort is unchecked against measurements", "r²SCAN": -0.94, "HSE06": -0.94, "PBEsol": -0.98}], "agreement": {"margin": 0.1, "all methods": {"on_each_member's_sign": {"agree": 3, "disagree": 0}, "on_each_pair's_order": {"agree": 3, "disagree": 0}}, "HSE06 against r²SCAN": {"on_each_member's_sign": {"agree": 3, "disagree": 0}, "on_each_pair's_order": {"agree": 3, "disagree": 0}, "mean_difference": -0.01, "mean_absolute_difference_as_percent_of_the_mean_size": 0.9, "mean_absolute_difference_in_changes_between_members_as_percent_of_their_mean_size": 4.9}, "PBEsol against r²SCAN": {"on_each_member's_sign": {"agree": 3, "disagree": 0}, "on_each_pair's_order": {"agree": 3, "disagree": 0}, "mean_difference": -0.0533, "mean_absolute_difference_as_percent_of_the_mean_size": 4.7, "mean_absolute_difference_in_changes_between_members_as_percent_of_their_mean_size": 7.3}}}, {"quantity": "C 1s binding energy from the clean face's vacuum level, in eV", "methods_and_checks": ["Plane-wave PAW DFT in VASP 6.6.1, as the difference of total energies with and without a core hole, corrected on a surface for the hole's periodic images. Each functional takes the same structure, which r²SCAN+rVV10 in our DFT code relaxed, mostly from a learned potential's proposal. Each element's binding energies are tied to one measured line, so the functionals' agreement on their size shows little, and it's their changes between members that test them. The runs have a frozen core, and on our test molecules r²SCAN's 2p shifts of Al, Si, P and S were on average 6 to 7% larger than all-electron PySCF's, by up to 0.6 eV, and some metals' were off by as large a share or more. A small shift whose initial- and final-state parts nearly cancel can be off by a larger one. A member with unlike atoms of an element gives the sort that its note names. Unless the quantity names an element, that atom can be of another element from one member to the next, as the one that binds comes first. Outside metals each face has its own zero, its vacuum level, so a change of binding energy between faces includes that of their potentials, and spectra wouldn't show it as it stands. Members can differ in their site and coverage, and their own records have the known errors."], "members": [{"member": "AlMe3", "note": "1s of C in AlMe3, bonded to 3 H and Al; the mean of 1 at 288.32 and 2 at 288.75 in r²SCAN; its sort is unchecked against measurements", "r²SCAN": 288.6, "HSE06": 288.63, "PBEsol": 288.68}, {"member": "GaMe3", "note": "1s of C in GaMe3, bonded to 3 H and Ga; its sort is unchecked against measurements", "r²SCAN": 288.96, "HSE06": 288.98, "PBEsol": 289.01}, {"member": "InMe3", "note": "1s of C in InMe3, bonded to 3 H and In; its sort is unchecked against measurements", "r²SCAN": 288.95, "HSE06": 288.99, "PBEsol": 289.03}], "agreement": {"margin": 0.1, "all methods": {"on_each_member's_sign": {"agree": 3, "disagree": 0}, "on_each_pair's_order": {"agree": 2, "disagree": 0, "too_close_to_tell": 1}}, "HSE06 against r²SCAN": {"on_each_member's_sign": {"agree": 3, "disagree": 0}, "on_each_pair's_order": {"agree": 2, "disagree": 0, "too_close_to_tell": 1}, "mean_difference": 0.03, "mean_absolute_difference_as_percent_of_the_mean_size": 0.0, "mean_absolute_difference_in_changes_between_members_as_percent_of_their_mean_size": 5.6}, "PBEsol against r²SCAN": {"on_each_member's_sign": {"agree": 3, "disagree": 0}, "on_each_pair's_order": {"agree": 2, "disagree": 0, "too_close_to_tell": 1}, "mean_difference": 0.07, "mean_absolute_difference_as_percent_of_the_mean_size": 0.0, "mean_absolute_difference_in_changes_between_members_as_percent_of_their_mean_size": 8.3}}}, {"quantity": "shift from the substrate's own line, of a surface atom that the species has changed, in eV", "methods_and_checks": ["Plane-wave PAW DFT in VASP 6.6.1, as the difference of total energies with and without a core hole, corrected on a surface for the hole's periodic images. Each functional takes the same structure, which r²SCAN+rVV10 in our DFT code relaxed, mostly from a learned potential's proposal. Each element's binding energies are tied to one measured line, so the functionals' agreement on their size shows little, and it's their changes between members that test them. The runs have a frozen core, and on our test molecules r²SCAN's 2p shifts of Al, Si, P and S were on average 6 to 7% larger than all-electron PySCF's, by up to 0.6 eV, and some metals' were off by as large a share or more. A small shift whose initial- and final-state parts nearly cancel can be off by a larger one. A member with unlike atoms of an element gives the sort that its note names. Unless the quantity names an element, that atom can be of another element from one member to the next, as the one that binds comes first. Outside metals each face has its own zero, its vacuum level, so a change of binding energy between faces includes that of their potentials, and spectra wouldn't show it as it stands. Members can differ in their site and coverage, and their own records have the known errors."], "members": [{"member": "AlMe3", "note": "1s of surface O bonded to H and Si, and to Al of the species; its sort is unchecked against measurements", "r²SCAN": 0.78, "HSE06": 0.78, "PBEsol": 0.72}, {"member": "GaMe3", "note": "1s of surface O bonded to H and Si, and to Ga of the species; its sort is unchecked against measurements", "r²SCAN": 0.32, "HSE06": 0.33, "PBEsol": 0.29}, {"member": "InMe3", "note": "1s of surface O bonded to H and Si, and to In of the species; its sort is unchecked against measurements", "r²SCAN": 0.24, "HSE06": 0.25, "PBEsol": 0.2}], "agreement": {"margin": 0.1, "all methods": {"on_each_member's_sign": {"agree": 3, "disagree": 0}, "on_each_pair's_order": {"agree": 2, "disagree": 0, "too_close_to_tell": 1}}, "HSE06 against r²SCAN": {"on_each_member's_sign": {"agree": 3, "disagree": 0}, "on_each_pair's_order": {"agree": 2, "disagree": 0, "too_close_to_tell": 1}, "mean_difference": 0.00667, "mean_absolute_difference_as_percent_of_the_mean_size": 1.5, "mean_absolute_difference_in_changes_between_members_as_percent_of_their_mean_size": 1.9}, "PBEsol against r²SCAN": {"on_each_member's_sign": {"agree": 3, "disagree": 0}, "on_each_pair's_order": {"agree": 2, "disagree": 0, "too_close_to_tell": 1}, "mean_difference": -0.0433, "mean_absolute_difference_as_percent_of_the_mean_size": 9.7, "mean_absolute_difference_in_changes_between_members_as_percent_of_their_mean_size": 5.6}}}]}